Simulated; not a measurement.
{"formula": "Ca2MnNbO6", "space_group": "P2_1/m", "property": "orbital make-up of the electronic states", "method": {"name": "r²SCAN+U (U = 1.7 eV on Mn), with Löwdin's projections of the states", "program": "our DFT code", "known_error": "In our tests on eleven compounds of Cr to Ni, VASP's U, which acts on other orbitals than our DFT code's, gave the d states 1 to 9 points more of the valence edge, in one made the lowest empty state another band's, and moved the d states' centre up by up to 0.4 eV and the anion's p down by up to 0.6 in the five where those were compared, while another choice of orbitals often changes a share by 10 to 60% of itself."}, "notes": ["Our DFT code projects the states on free atoms' orbitals, made orthogonal by Löwdin's method, and our own script averages over energy, so counts and shares are approximate.", "A shell's centre is the mean energy of the middle 80% of its filled states, over all its element's atoms, and its marks are the means around their 10% and 90% points. Its count includes its share of the bonds, so a formally empty shell has one too.", "What a shell has below the lowest energy that is counted, as in the 2s bands of N, O and F, is left out, so its count can be short.", "Energies are from the valence-band top, and states are counted down to −12 eV. A shell may have gaps between its marks, so its centre is a mean and needn't be a level. Weight in a distant band can pull a mark far out, and the centre too.", "The U lowers the filled states of the shell that it acts on and raises the empty ones, so these figures depend on its size.", "The shares of the highest filled and the lowest empty state are means over any states that are degenerate with them. Those within 0.3 eV can differ, since a flatter band nearby can outweigh that state.", "The rest of the states lies in shells that aren't named, such as most elements' outer s, or in no orbital, as between the atoms. Most metals' empty p shells aren't projected on, so their neighbours' counts and shares take in part of that weight.", "The empty d shell of Ca is projected on for the shares, and not for the counts.", "The d shell of Ca is wide enough to take in part of the neighbours' states, so its weight in the filled states can be too high.", "The remaining notes are on the crystal's structure and ground state.", "In our tests on oxides, the gap in r²SCAN with a U missed measured ones by 0.5 eV on average, and was about as often too wide as too narrow.", "r²SCAN+U can choose the wrong magnetic order, or give one to a crystal that really has none."], "caution": "The crystal's structure or ground state is in some doubt; see the notes after the results.", "structure": {"cell": {"a": 5.452, "b": 7.629, "c": 5.677, "beta": 93.92}, "sites": [["Ca", "2e", 0.0063, 0.25, 0.4319], ["Ca", "2e", 0.4829, 0.25, 0.9514], ["Mn", "2a", 0, 0, 0], ["Nb", "2d", 0.5, 0, 0.5], ["O", "2e", 0.5985, 0.25, 0.5295], ["O", "2e", 0.908, 0.25, 0.0244], ["O", "4f", 0.2188, 0.0477, 0.6853], ["O", "4f", 0.2959, 0.0479, 0.2015]], "relaxed_in": "r²SCAN+U (U = 1.7 eV on Mn)", "starting_structure": "a calculated one from the Open Quantum Materials Database"}, "values": {"filled_shells": {"Mn 3d": {"electrons_per_atom": 4.9, "centre_eV": -3.63, "lower_mark_eV": -5.5, "upper_mark_eV": -0.9}, "Nb 4d": {"electrons_per_atom": 2.6, "centre_eV": -4.77, "lower_mark_eV": -6.0, "upper_mark_eV": -2.7}, "O 2p": {"electrons_per_atom": 5.1, "centre_eV": -3.1, "lower_mark_eV": -5.3, "upper_mark_eV": -1.4}}, "shares_within_0.3_eV_of_the_valence_band_top_percent": {"O 2p": 51, "Mn 3d": 39, "Nb 4d": 3, "Ca 3d": 1, "the rest": 5}, "shares_within_0.3_eV_of_the_conduction_band_bottom_percent": {"Mn 3d": 55, "O 2p": 31, "Nb 4d": 4, "Ca 3d": 1, "the rest": 8}, "shares_of_the_highest_filled_state_percent": {"O 2p": 52, "Mn 3d": 39, "Nb 4d": 2, "Ca 3d": 1, "the rest": 6}, "shares_of_the_lowest_empty_state_percent": {"Mn 3d": 57, "O 2p": 29, "Nb 4d": 5, "Ca 3d": 1, "the rest": 8}}, "ground_state": {"method": "r²SCAN+U", "program": "our DFT code", "energy_above_hull_meV_per_atom": 14, "magnetic_order": "antiferromagnetic"}, "notes_on_the_results": {"notes": ["The remaining notes are on the crystal's structure and ground state.", "The electrons with a U may settle in several states, and this is the lowest that a search found in this cell."]}, "run_times": {"this_property": ["Our DFT code, r²SCAN+U single point with density of states, 2 runs (40 atoms, 72 k-points, 400-point k-mesh for the density of states, spin-polarised): 2.8 to 3.0 min each on 16 vCPUs (AMD EPYC).", "Of these, the runs added for the analysis of the shells (methods run: r²SCAN+U) used 48 vCPU-minutes.", "Of these, the runs added for the analysis of the band edges (methods run: r²SCAN+U) used 44 vCPU-minutes.", "A calculation may also rest on runs that weren't added for it."]}}